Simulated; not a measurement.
{"formula": "TiWRh6", "space_group": "P-6m2", "property": "relaxed structure and formation energy", "method": {"name": "r²SCAN", "program": "dft", "known_error": "On alloys and other crystals with few anions or none in our tests, it missed measured formation enthalpies by 0.05 eV per atom and volumes by 1.5% on average. Its competing phases and elements may have used any of our builds. Put on one zero, their energies agreed within 0.13 meV per atom in nine of ten, but about one magnetic run in fifty ended in another state."}, "notes": ["A learned potential took the relaxation's first steps, and DFT finished it. No distortion of lower symmetry was looked for, except any that an order of spins or orbitals brings, so the crystal may be unstable against one.", "The values with spin–orbit coupling rest on a further run, with no atom moved. All the others leave it out.", "The hull is built from a list of measured and predicted phases of these elements, in the same method. Most of those were relaxed by a learned potential and then loosely by DFT, which in a few left the potential's cell as it was.", "In our tests the cohesive energies of 22 transition metals missed by 0.4 eV per atom on average, and a compound carries its elements' errors in proportion.", "The states at the Fermi level are averaged over about 0.1 eV.", "A label such as Rh1 counts that element's sites, in the structure's order.", "The formation energy is relative to ω-Ti (lower in r²SCAN than its usual form), bcc W and fcc Rh.", "Our list of phases has no other structure of this formula, so none was compared."], "structure": {"cell": {"a": 5.443, "c": 4.36}, "sites": [["Ti", "1a", 0, 0, 0], ["W", "1d", "1/3", "2/3", 0.5], ["Rh", "3j", 0.5004, 0.4996, 0], ["Rh", "3k", 0.8318, 0.1682, 0.5]], "relaxed_in": "r²SCAN", "before_relaxation": {"source": "a calculated one from the Open Quantum Materials Database", "space_group": "P-6m2", "cell": {"a": 5.471, "c": 4.383}, "sites": [["Ti", "1a", 0, 0, 0], ["W", "1d", "1/3", "2/3", 0.5], ["Rh", "3j", 0.5006, 0.4994, 0], ["Rh", "3k", 0.8322, 0.1678, 0.5]]}}, "values": {"formation_energy_eV_per_atom": -0.486, "energy_above_hull_meV_per_atom": 0, "cohesive_energy_eV_per_atom": 6.15, "band_gap_eV": 0.0, "states_at_fermi_level_per_eV_per_atom": 0.63, "unenhanced_sommerfeld_coefficient_mJ_per_K2_per_mol_of_atoms": 1.48, "density_g_per_cm3": 12.61, "volume_Å3_per_atom": 13.98, "magnetic_order": "none", "formation_energy_with_spin_orbit_eV_per_atom": -0.48, "band_gap_with_spin_orbit_eV": 0.0, "states_at_fermi_level_with_spin_orbit_per_eV_per_atom": 0.63, "dimensions_of_bonding": 3, "is_polar": false, "nearest_neighbours_Å": {"Rh–Rh": 2.68, "W–Rh": 2.69, "Ti–Rh": 2.7}, "neighbours": {"Ti": "12 Rh (6 at 2.70 and 6 at 2.72 Å) [anticuboctahedron]", "W": "12 Rh (6 at 2.69 and 6 at 2.72 Å) [anticuboctahedron]", "Rh1": "8 Rh (4 at 2.68, 2 at 2.71 and 2 at 2.73 Å), 2 W at 2.69 Å and 2 Ti at 2.72 Å [anticuboctahedron]", "Rh2": "8 Rh (4 at 2.68, 2 at 2.70 and 2 at 2.75 Å), 2 Ti at 2.70 Å and 2 W at 2.72 Å [anticuboctahedron]"}, "shortest_distances_of_other_pairs_Å": {"Ti–W": 3.82}, "lowest_mixture_of_other_formulas": [{"formula": "Ti2WRh9", "space_group": "P4/mmm", "share_of_atoms": 0.75, "formation_energy_eV_per_atom": -0.555, "structure_is_from": "Alexandria"}, {"formula": "WRh3", "space_group": "P6_3/mmc", "share_of_atoms": 0.25, "formation_energy_eV_per_atom": -0.28, "structure_is_from": "the Materials Project"}], "energy_above_that_mixture_meV_per_atom": 0}, "notes_on_the_results": {"notes": ["The relaxed crystal is itself among the listed phases, one from OQMD.", "No lower state came from starting with parallel spins."]}, "run_times": {"relaxation_and_ground_state": ["The learned potential PET-MAD, first guess at the structure, which DFT may not use (8 atoms): 9 s on 4 vCPUs (Intel Xeon).", "r²SCAN single point, 5 runs (8 atoms): from 11 s (392 k-points, light settings) to 23 s (972 k-points) on 4 vCPUs (AMD EPYC), summing to 82 s.", "r²SCAN relaxation (8 atoms, 441 k-points, 5 steps): 19 s on 4 vCPUs (AMD EPYC).", "r²SCAN relaxation (8 atoms, 972 k-points, 4 steps): 12 s on 16 vCPUs (AMD EPYC).", "r²SCAN single point with band energies (8 atoms, 441 k-points, bands at 166 k-points): 25 s on 4 vCPUs (Intel Xeon).", "r²SCAN single point with density of states (8 atoms, 189 k-points, 1,512-point k-mesh for the density of states): 22 s on 4 vCPUs (AMD EPYC).", "r²SCAN+SOC single point with density of states (8 atoms, 189 k-points, 1,512-point k-mesh for the density of states): 26 s on 16 vCPUs (AMD EPYC).", "Together these used 21 vCPU-minutes."]}}